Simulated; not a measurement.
{"formula": "MgNbTeO6", "space_group": "P-31c", "property": "Bader charges", "method": {"name": "r²SCAN, with Bader's analysis of the density", "program": "our DFT code", "known_error": "In our tests on over 100 crystals, our DFT code's and VASP's mean charges of an element differed by 0.01 e in the median, and by about 0.3 e at most, in perchlorates, where our DFT code's match a calculation with all the electrons."}, "notes": ["A Bader charge is not an oxidation state: in a salt it's usually smaller, and in an alloy it also counts how the atoms share the space.", "Our own script averages the atoms' charges, and gives any maximum of the density on a bond between two like atoms of a non-metal or metalloid to those atoms.", "Electrons between the atoms, as in an electride, count as an atom's unless the density has a maximum there.", "The values leave out spin–orbit coupling.", "The remaining notes are on the crystal's structure and ground state.", "Without a U, r²SCAN can turn an insulating oxide or halide with moments into a metal.", "r²SCAN can give a metal moments that are too large, or that the real one lacks, and can choose the wrong order."], "caution": "The crystal's structure or ground state is in some doubt; see the notes after the results.", "structure": {"cell": {"a": 5.266, "c": 8.958}, "sites": [["Mg", "2b", 0, 0, 0], ["Nb", "2c", "1/3", "2/3", 0.25], ["Te", "2d", "2/3", "1/3", 0.25], ["O", "12i", 0.002, 0.3494, 0.1324]], "relaxed_in": "r²SCAN", "starting_structure": "a calculated one from the Alexandria database"}, "values": {"mean_charges_e": {"Mg": 1.79, "Nb": 2.77, "Te": 2.95, "O": -1.25}, "mean_basin_volumes_Å3": {"Mg": 5.2, "Nb": 9.3, "Te": 10.5, "O": 13.8}}, "ground_state": {"method": "r²SCAN", "program": "our DFT code", "energy_above_hull_meV_per_atom": 213, "magnetic_order": "ferromagnetic", "kind_of_order_is_decided_in_this_method": false}, "notes_on_the_results": {"notes": ["The remaining notes are on the crystal's structure and ground state.", "The magnetic order is undecided, since the lowest states are too close to rank with confidence.", "The Nb ions lie on a symmetry axis and, by a rough count from the net moment, may have their d level partly filled, and no run started from a Jahn–Teller distortion that alternates from ion to ion. So r²SCAN could have missed a gap that needs such a distortion, or an order of the orbitals or charges.", "By the formula's charges, its Te has a partly filled s shell, so in the real crystal those ions may split into two valences, and have no moments. In our tests the lowest forms of BaBiO₃, SrBiO₃ and BiO₂ had two Bi sites and no moments."]}, "run_times": {"this_property": ["Our DFT code, r²SCAN single point with Bader charges (18 atoms, 600 k-points, spin-polarised): 51 s on 16 vCPUs (Intel Xeon)."]}}